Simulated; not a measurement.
{"formula": "AgCrTiS4", "space_group": "I2_12_12_1", "property": "lattice thermal conductivity", "of": {"temperature_K": 600}, "method": {"name": "the phonons' Boltzmann equation with three-phonon, four-phonon and isotope scattering but none by spins, and wave-like tunnelling between branches, on forces from r²SCAN", "program": "The DFT code, phono3py 4.13 and FourPhonon 1.3, with our own scripts for the force constants", "known_error": "In our tests near 300 K, some in PBEsol, crystals that were too anharmonic for this method or had imaginary modes came out at 0.3 to 4 times the measured value."}, "notes": ["The crystal is taken as perfectly ordered, and any mixing of its elements on one kind of site, as in a solid solution, would usually lower the conductivity, and greatly if their masses differ widely.", "The forces are those of the antiferromagnetic state that was calculated, at 0 K. Heat that the spins carry is left out, and so is their scattering of phonons. That scattering would lower the lattice's part, above all where the spins are disordered. In our test at 300 K, MnF₂, MnO and MnTe, and NiO and Fe₂O₃ with a U, came out at 0.7 to 1.4 times their measured conductivities, but Cr₂O₃ at 3.4 times.", "An element's sites are numbered in the order in which the structure lists them.", "Wavevectors q are in the reciprocal axes of the conventional cell.", "The remaining notes are on the crystal's structure and ground state.", "r²SCAN can choose the wrong magnetic order, or give one to a crystal that really has none."], "caution": "Some of these results are doubtful; see the notes after them.", "values": {"conductivity_W_per_m_K": null}, "structure": {"cell": {"a": 7.219, "b": 7.321, "c": 10.19}, "sites": [["Ag", "4c", 0, 0.25, 0.1274], ["Cr", "4a", 0.4984, 0, 0.25], ["Ti", "4b", 0.25, 0.7665, 0], ["S", "8d", 0.0031, 0.4764, 0.5114], ["S", "8d", 0.2201, 0.2516, 0.7376]], "relaxed_in": "r²SCAN", "starting_structure": "a calculated one from the Materials Project"}, "ground_state": {"method": "r²SCAN", "program": "dft", "energy_above_hull_meV_per_atom": 4, "magnetic_order": "antiferromagnetic"}, "notes_on_the_results": {"notes": ["The conductivity isn't settled, since at 600 K the calculated widths of its phonons are on average 8.3% of their frequencies, and we trust this perturbation theory only up to 8%. The fitted force constants give no imaginary phonon.", "The solution itself came to 1.29 W/(m K), as a mean over directions. That and the figures below may be far off, and count as no values. In our tests, crystals that were too anharmonic mostly came out at 0.4 to 0.9 times their measured conductivities, but CuI at 4 times. The force constants were fitted to the forces in 50 randomly displaced supercells, without the long-range forces of Born charges, for which the crystal's gap in r²SCAN is too narrow.", "By direction, the solution came to 1.51 W/(m K) along a, 1.26 along b and 1.09 along c.", "The heat capacity is 2.10 MJ/(m³ K). In displacements as large as classical thermal motion's, the cubic forces are 27% of the harmonic ones. The strongest bonds set that figure, which says little of a loosely held atom. Over all the modes, most of which carry little heat, the phonons' widths are on average 8.3% of their frequencies. Four-phonon collisions make 20% of the scattering of those that carry the heat.", "Half of the heat is carried by phonons below 42 cm⁻¹, and nine tenths below 146, in a spectrum that reaches 393. Half is carried by free paths of over 11 nm, in modes that hold 0.70% of the heat capacity. Half is carried by phonons that are faster than 2.2 km/s, and half by those that live longer than 5.0 ps. These medians follow whichever modes still carry the heat, so more scattering can raise them.", "By frequency, in steps of 25 cm⁻¹ from zero, the shares of the heat are 24, 39, 11, 4, 7, 5, 2, 1 and 3%, with 3% above 225. By branch, counted from the lowest at each wavevector, the first 6 carry 25, 31, 15, 2, 1 and 0%, and the other 36 together 26%.", "These are the 8 modes with the largest shares of the heat on this mesh of 630 wavevectors, each with its number of equivalent wavevectors, its frequency, speed and lifetime, and their joint share: branch 3 at q = (0, 0, 1/5), ×2, 33 cm⁻¹, 4.9 km/s, 12 ps, 3.2%; branch 2 at q = (1/9, 0, 0), ×2, 14 cm⁻¹, 2.7 km/s, 54 ps, 3.1%; branch 3 at q = (1/9, 1/7, 0), ×4, 42 cm⁻¹, 4.7 km/s, 7.9 ps, 3.1%; branch 1 at q = (0, 0, 1/5), ×2, 17 cm⁻¹, 2.5 km/s, 32 ps, 2.2%; branch 2 at q = (0, 1/7, 0), ×2, 18 cm⁻¹, 2.6 km/s, 28 ps, 2.2%; branch 2 at q = (0, 0, 1/5), ×2, 18 cm⁻¹, 2.6 km/s, 30 ps, 2.2%; branch 1 at q = (1/9, 1/7, 0), ×4, 22 cm⁻¹, 2.5 km/s, 19 ps, 2.2%; branch 1 at q = (1/9, 0, 0), ×2, 10 cm⁻¹, 2.1 km/s, 60 ps, 2.0%. The modes nearest Γ also stand for the longer waves that the mesh misses, so their shares, and those of the lowest frequencies, depend on the mesh. The four-phonon rates are sampled at random, so the lifetime and share of a mode that is scattered mostly that way can be far off.", "It would be 22% higher without four-phonon scattering, the same with one isotope of each element, and 1% lower by relaxation times, which treat every collision as resisting the flow. Tunnelling between modes gives 30% of it, or 0.39 W/(m K), which is left out of the shares of the heat above. Our own correction for the longest sound waves, which phono3py's mesh samples poorly, gives 10% of the conductivity. In grains of 100 nm, whose walls scatter every phonon, it is 1.12 W/(m K), or 87% as much. That includes 0.39 W/(m K) of tunnelling, which was calculated again with the walls' scattering added to the modes' widths. Of the heat in those grains, tunnelling aside, half is carried below 47 cm⁻¹ and nine tenths below 166, and the lowest three branches carry 64%. With tunnelling, the conductivity within such a grain is 1.31 W/(m K) along a, 1.12 along b and 0.92 along c. Tunnelling isn't calculated again for the mean values without four-phonon scattering and with one isotope of each element, but is held at 0.39 W/(m K).", "By the fitted force constants, the lowest optical mode at Γ is 55 cm⁻¹, moving the atoms mostly along a, with 54% of its kinetic energy on Ti, 35% on Ag and 11% on S; and the lowest mode of the waves that double the cell, at q = (0, 1/2, 1/2), is 37 cm⁻¹, moving the atoms mostly along a, with 52% of its kinetic energy on Ti, 30% on S (24% on S1) and 14% on Ag. Under 40 cm⁻¹ the fit can be off by tens of cm⁻¹, and can hide a weak instability. A mode can be low because its atoms are heavy, so these shares needn't show which atom is held most loosely.", "At 600 K its phonons are strongly damped. Heat then also shifts their frequencies, which is left out, and can change the value by a third or more.", "A separate calculation of its harmonic spectrum, by frozen waves, found no imaginary mode at its own wavevectors.", "The remaining notes are on the crystal's structure and ground state.", "Calculated moments can open a gap as narrow as this crystal's in one that is really a metal, as r²SCAN's do in TaSe₂, though a real gap may also be wider."]}, "run_times": {"this_property": ["Drawing of randomly displaced supercells: 2 s on 4 vCPUs (AMD EPYC).", "r²SCAN single point, 54 runs (spin-polarised): from 78 s (84 atoms, 12 k-points) to 7.3 min (140 atoms, 20 k-points) on 16 vCPUs, summing to 3.2 h.", "phono3py and FourPhonon, phonon Boltzmann transport with three-phonon scattering and randomly sampled four-phonon processes, after a fit of force constants to given forces (14 atoms, 630 three-phonon q-points): 4.4 min on 16 vCPUs (Intel Xeon).", "Together these used 52 vCPU-hours."]}}